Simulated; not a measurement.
{"formula": "MgB4", "space_group": "Pnma", "property": "Bader charges", "method": {"name": "r²SCAN, with Bader's analysis of the density", "program": "our DFT code", "known_error": "In our tests on over 100 crystals, our DFT code's and VASP's mean charges of an element differed by 0.01 e in the median, and by about 0.3 e at most, in perchlorates, where our DFT code's match a calculation with all the electrons."}, "notes": ["Sites are numbered by element in the order of the structure's list, and are given only where an element's atoms differ by 0.05 e or more.", "A Bader charge is not an oxidation state: in a salt it's usually smaller, and in an alloy it also counts how the atoms share the space.", "Our own script averages the atoms' charges, and gives any maximum of the density on a bond between two like atoms of a non-metal or metalloid to those atoms."], "caution": "The crystal's structure or ground state is in some doubt; see the notes after the results.", "values": {"mean_charges_e": {"Mg": 1.68, "B": -0.42}, "charges_of_unlike_sites_e": {"B1": 0.0, "B2": -0.4, "B3": -0.64}, "mean_basin_volumes_Å3": {"Mg": 5.5, "B": 9.7}}, "structure": {"cell": {"a": 5.483, "b": 4.38, "c": 7.398}, "sites": [["Mg", "4c", 0.043, 0.25, 0.1386], ["B", "4c", 0.0521, 0.25, 0.6478], ["B", "4c", 0.2214, 0.25, 0.8477], ["B", "8d", 0.1328, 0.0581, 0.4372]], "relaxed_in": "r²SCAN", "starting_structure": "a measured one from the Crystallography Open Database"}, "ground_state": {"method": "r²SCAN", "program": "our DFT code", "energy_above_hull_meV_per_atom": 0, "magnetic_order": "none"}, "notes_on_the_results": {"notes": ["The remaining notes are on the crystal's structure and ground state.", "In r²SCAN, a gap as narrow as this crystal's is often half the real one, or less."]}, "run_times": {"this_property": ["Our DFT code, r²SCAN single point with Bader charges (20 atoms, 224 k-points): 17 s on 4 vCPUs (AMD EPYC)."]}}